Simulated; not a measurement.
{"formula": "FeSb2O4", "space_group": "P4_2/mbc", "property": "the optical frequencies, with the atoms that move in each", "method": {"name": "lattice dynamics at Γ, starting from the crystal as relaxed in rVV10", "program": "VASP 6.6.1", "run_in": "rVV10", "as_run": ["VASP calculated the vibrations at Γ from displacements in rVV10, for the relaxed crystal, in its magnetic order."], "in_general": "The harmonic frequencies at the zone centre of the primitive cell are calculated in the ground state's own method and magnetic order, for a metal or an insulator. They leave out the longitudinal shift, anharmonicity and the rest of the zone, so they can't show that a crystal is stable. Against 15 or more crystals' measurements, r²SCAN's and HSE06's highest frequency was typically 2 or 3% off, more if soft. Our DFT code gives the force constants, or VASP the forces on displaced atoms, from which our own scripts take them. The scripts impose the crystal's symmetry and the acoustic sum rule, and find the modes.", "caveats": ["The ground state's runs didn't search the filling of the open d or f shell, so a state of lower energy, perhaps with a gap, may have been missed."]}, "notes": ["VASP calculated the vibrations at Γ from displacements in rVV10, for the relaxed crystal, in its magnetic order."], "caution": "Some of these results are doubtful; see the notes after them.", "structure": {"cell": {"a": 8.628, "c": 5.959}, "sites": [["Fe", "4d", 0, 0.5, 0.25], ["Sb", "8h", 0.1628, 0.1689, 0], ["O", "8g", 0.173, 0.673, 0.25], ["O", "8h", 0.1422, 0.3994, 0]], "relaxed_in": "rVV10", "starting_structure": "a measured one from the Crystallography Open Database"}, "values": {"lowest_optical_vibration_at_Γ_in_cm⁻¹": -60, "highest_vibration_at_Γ_without_the_longitudinal_shift_in_cm⁻¹": 612}, "notes_on_the_results": {"notes": ["Optical vibrations at Γ in cm⁻¹, each with the element that has the largest share of its kinetic energy: 60i (50% Sb), 44 (76% Sb), 44 (×2, 80% Sb), 51 (86% Sb), 55 (67% Sb), 73 (×2, 80% Sb), 81 (58% O), 89 (×2, 74% Sb), 91 (×2, 85% O), 93 (44% Sb), 99 (61% O), 100 (86% Sb), 108 (66% O), 115 (84% Sb), 117 (×2, 66% Sb), 124 (×2, 54% Sb), 126 (59% Fe), 127 (53% Sb), 132 (79% Sb), 155 (×2, 50% O), 156 (53% O), 159 (85% Sb), 167 (85% Sb), 177 (94% Sb), 182 (×2, 91% Fe), 212 (47% O), 218 (×2, 42% O), 224 (×2, 53% O), 228 (93% O), 237 (×2, 47% Fe), 246 (×2, 55% O), 272 (77% O), 290 (87% O), 290 (×2, 72% O), 302 (77% O), 302 (77% O), 310 (71% O), 320 (83% O), 329 (×2, 48% O), 342 (82% O), 351 (99% O), 356 (×2, 92% O), 411 (91% O), 423 (95% O), 425 (×2, 90% O), 437 (×2, 96% O), 445 (93% O), 452 (98% O), 486 (×2, 94% O), 497 (94% O), 498 (94% O), 504 (94% O), 521 (×2, 93% O), 545 (×2, 93% O), 547 (95% O), 548 (97% O), 587 (93% O), 606 (95% O), 606 (96% O), 612 (×2, 95% O).", "An imaginary frequency means that in rVV10 the crystal would distort along that vibration. Moving the atoms along the vibration at 60i cm⁻¹ would lower the space group to P4_2/m.", "With an imaginary vibration, no element's frequency in step with its copies is given, nor the root mean square of all."], "on_the_method": {"caveats": ["An imaginary frequency means that in rVV10 the crystal would distort along that vibration."]}}, "run_times": {"this_calculation": ["VASP, rVV10 forces in one displaced cell for Γ phonons, 13 runs (28 atoms, 192 k-points, spin-polarised): 66 min to 3.7 h each on 16 vCPUs, summing to 28 h."]}}